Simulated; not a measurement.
{"formula": "Ta4Nb3", "space_group": "R-3m", "property": "surface energy and work function", "of": {"face": "(1 0 -1 7)", "termination": "Ta4Nb3, with Ta4Nb3 at 2.34 Å beneath it as cut"}, "method": {"name": "r²SCAN on a slab", "program": "dft", "known_error": "In our r²SCAN tests, work functions were 0.2 eV too low on average and up to 0.7 (37 faces of 16 crystals), and five elements' mean surface energies within 21% of measurement; compounds' are untested."}, "notes": ["The surface stress is rough: in our test on one face of a metal, it went from 0.8 to 1.9 N/m with the mesh and the thickness.", "The slab is bare and stoichiometric. A learned potential (PET-OMat) chose its cut and starting positions, from which r²SCAN relaxed it. A reconstruction may have been missed, and no other thickness was tried.", "The values leave out spin–orbit coupling."], "values": {"surface_energy_J_per_m2": 2.42, "work_function_eV": 4.73, "tensile_surface_stress_averaged_over_directions_N_per_m": 2.5, "outer_atoms_move_out_from_slab_middle_A": {"Ta": -0.12, "Nb": -0.1}}, "structure": {"cell": {"a": 4.67, "c": 20.072}, "sites": [["Ta", "6c", 0, 0, 0.2872], ["Ta", "6c", 0, 0, 0.4288], ["Nb", "3a", 0, 0, 0], ["Nb", "6c", 0, 0, 0.1432]], "relaxed_in": "r²SCAN", "starting_structure": "a calculated one from the Alexandria database", "slab": {"atoms": 35, "thickness_A": 11.7, "surface_cell": {"a": 4.67, "b": 11.8, "gamma": 101.4}}}, "ground_state": {"method": "r²SCAN", "program": "dft", "energy_above_hull_meV_per_atom": 11, "magnetic_order": "none"}, "notes_on_the_results": {"notes": ["The cut breaks 33.3 Ta–Nb (2.85 to 3.33 Å), 13.0 Ta–Ta (2.84 to 3.27 Å) and 5.6 Nb–Nb (2.86 to 2.87 Å) bonds per nm², for the two new faces together."]}, "run_times": {"this_property": ["The learned potential PET-OMat, first guess at the structure, which DFT may not use (7 atoms): 8 s on 4 vCPUs (AMD EPYC).", "The learned potential PET-OMat, screening and relaxations of candidate slabs, 3 runs (at most 112 atoms): from 24 s (1 face) to 2.1 min (16 faces) on 16 vCPUs, summing to 3.1 min.", "r²SCAN relaxation in a fixed cell, 4 runs (cell with vacuum): from 17 s (14 atoms, 64 k-points, 6 steps) to 2.4 min (56 atoms, 20 k-points, 7 steps) on 16 vCPUs, summing to 5.2 min.", "r²SCAN single point, 6 runs: from 26 s (14 atoms, 816 k-points) to 4.1 min (28 atoms, 144 k-points, cell with vacuum) on 16 vCPUs, summing to 10 min.", "r²SCAN single point, 2 runs: 47 s (14 atoms, 144 k-points, cell with vacuum) and 87 s (7 atoms, 1,440 k-points) on 4 vCPUs (Intel Xeon).", "Together these used 5.1 vCPU-hours.", "These runs were for 4 cuts of its faces together."]}}